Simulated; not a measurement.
{"formula": "CuMg2Ta2O8", "space_group": "C2/c", "property": "refractive index and optical absorption", "method": {"name": "r²SCAN by independent particles, moved to HSE06's gap, without excitons, local fields, phonons or spin–orbit coupling", "program": "dft", "known_error": "We have no test on magnets, and in our tests on 54 other crystals with direct gaps over 1.2 eV, it missed the refractive index measured below the gap by 3% on average."}, "notes": ["The onsets share the error of HSE06's gap. In our tests on nine magnetic oxides of copper, HSE06's gap was always wider than the measured one, by 1.4 eV on average.", "The remaining notes are on the crystal's structure and ground state.", "r²SCAN can choose the wrong magnetic order, or give one to a crystal that really has none."], "caution": "Some of these results are doubtful; see the notes after them.", "values": {"refractive_index_at_long_wavelengths": 1.93, "electronic_permittivity": 3.72, "refractive_index_at_589_nm": 1.96, "refractive_index_at_589_nm_by_polarisation": {"along b": 1.93, "at 32° from a": 1.94, "at 33° from c": 2.01}, "birefringence_at_long_wavelengths": 0.076, "birefringence_at_589_nm": 0.082, "abbe_number": 42, "onset_of_direct_absorption_at_1_per_μm_eV": 3.54, "onset_above_band_gap_eV": 0.03, "onset_of_direct_absorption_at_10_per_μm_eV": 5.49, "direct_absorption_at_589_nm_per_μm": 0, "efficiency_of_an_ideal_solar_cell_0.5_μm_thick_by_direct_absorption_percent": 0.9}, "structure": {"cell": {"a": 18.887, "b": 5.979, "c": 5.105, "beta": 91.67}, "sites": [["Cu", "4e", 0, 0.1477, 0.25], ["Mg", "8f", 0.2282, 0.1416, 0.2453], ["Ta", "8f", 0.1155, 0.3362, 0.7335], ["O", "8f", 0.0574, 0.132, 0.5632], ["O", "8f", 0.0716, 0.3888, 0.0667], ["O", "8f", 0.1869, 0.398, 0.4492], ["O", "8f", 0.1906, 0.1453, 0.8759]], "relaxed_in": "r²SCAN", "starting_structure": "a calculated one from the Materials Project"}, "ground_state": {"method": "r²SCAN", "program": "dft", "energy_above_hull_meV_per_atom": 65, "magnetic_order": "ferromagnetic", "kind_of_order_is_decided_in_this_method": false}, "notes_on_the_results": {"notes": ["Every transition is moved up by 2.59 eV, which makes the least direct gap 3.53 eV, as in HSE06. That is also its band gap, to within 0.02 eV.", "The transition across r²SCAN's least direct gap, at Γ, is weak: its Kane energy 2|p|²/m is 0.04 eV, as a mean over polarisations. No transition at that point up to 3.0 eV higher has a mean Kane energy of 1 eV.", "Some polarisation reaches 1 per μm at 3.53 eV, and at 3.91 eV all of them do, a spread of 0.37 eV. The first polarisation lies nearly perpendicular to the ab plane and the last at 33° from c, 40° apart. In between, the strongest absorption falls back to 1.2 per μm, at 3.83 eV.", "Up to 11 eV, the mean ε₂, smoothed by 0.1 eV, has peaks of 1.0 at 6.0 eV and 4.9 at 9.1 eV.", "The shift exceeds the gap that it corrects, so the strength of the absorption near the edge is uncertain. Where that absorption is strong, the index is uncertain too, even at long wavelengths. In a magnet one shift for all transitions is crude, and those within an ion's own shell, which colour many such crystals, are missing.", "The remaining notes are on the crystal's structure and ground state.", "The magnetic order is undecided, since the lowest states are too close to rank with confidence.", "Without a U, the gap in r²SCAN of a compound with moments on an open d shell can be several times too narrow."]}, "run_times": {"this_property": ["HSE06 single point with band energies (26 atoms, 24 k-points, bands at 3 k-points, spin-polarised): 58 s on 16 vCPUs (AMD EPYC).", "r²SCAN single point with independent-particle optics (26 atoms, 128 k-points, 32-point k-mesh for the optics, 202 bands, k·p interpolation between the k-points, spin-polarised): 61 s on 16 vCPUs (AMD EPYC).", "r²SCAN single point with independent-particle optics (26 atoms, 128 k-points, 1 k-point for the optics, 53 empty bands, spin-polarised): 64 s on 16 vCPUs (AMD EPYC).", "Together these used 49 vCPU-minutes."]}}